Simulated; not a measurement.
{"formula": "Lu5In3", "space_group": "P6_3/mcm", "property": "relaxed structure and ground state", "method": {"name": "PBE0", "program": "dft", "in_general": "The crystal is relaxed with density functional theory in a plane-wave PAW code, using PBE0, a hybrid functional with a quarter of exact exchange, with spin. DFT starts from a learned potential's guess (PET-MAD or PET-OMat) where that lies near the starting structure, and from the starting structure too where the guess goes far. A few collinear magnetic orders are tried wherever a moment survives, and the relaxation keeps the starting symmetry unless such an order lowers it. All this is at 0 K, for perfectly ordered crystals, without zero-point energy, spin–orbit coupling, a Hubbard U or long-range dispersion forces. Here r²SCAN relaxes each crystal first and searches its magnetic orders. PBE0 then relaxes it again on a coarser k-mesh, and its energy is corrected to the usual mesh by the change that r²SCAN shows between the two. In HSE06, where we tested it, that leaves an error of about 2 meV per atom in an insulator, and up to 20 in a metal. Where both functionals give a crystal no moments and a gap of over 0.15 eV, and r²SCAN shows that the coarser mesh displaces its structure, that is corrected in the same way."}, "notes": ["PBE0 began from r²SCAN's result, and ran on a coarser k-mesh. Its energy is corrected to the usual mesh by the change that r²SCAN shows between the two, which in a metal leaves it uncertain by 5 to 20 meV per atom."], "structure": {"cell": {"a": 8.862, "c": 6.443}, "sites": [["Lu", "4d", "1/3", "2/3", 0], ["Lu", "6g", 0.2354, 0, 0.25], ["In", "6g", 0.5977, 0, 0.25]], "relaxed_in": "PBE0", "starting_structure": "a calculated one from the Materials Project", "before_relaxation": {"space_group": "P6_3/mcm", "cell": {"a": 8.863, "c": 6.501}, "sites": [["Lu", "4d", "1/3", "2/3", 0], ["Lu", "6g", 0.2491, 0, 0.25], ["In", "6g", 0.6073, 0, 0.25]]}}, "values": {"volume_Å3_per_atom": 27.39, "density_g_per_cm3": 9.24, "formation_energy_eV_per_atom": -0.446, "band_gap_eV": 0.0, "magnetic_order": "none"}, "notes_on_the_results": {"notes": ["Relaxed Lu₅In₃: space group P6_3/mcm, 16 atoms in the primitive cell, 27.39 Å³ per atom, 9.24 g/cm³", "Neighbours: Lu1 has 6 In at 3.14 Å and 8 Lu (2 at 3.22 and 6 at 3.83 Å). Lu2 has 5 In (2 at 3.10, 1 at 3.21 and 2 at 3.54 Å) and 10 Lu (2 at 3.61, 4 at 3.83 and 4 at 3.84 Å). In has 9 Lu at 3.10 to 3.54 Å and 2 In at 3.66 Å.", "Formation energy: −0.446 eV per atom, from hcp Lu (space group P6_3/mmc, ferromagnetic in the lowest state that our search found in PBE0, unlike the real metal) and tetragonal In (space group I4/mmm).", "Magnetism: no moments. No lower state with moments came from a search in r²SCAN.", "r²SCAN had relaxed the crystal to 26.83 Å³ per atom.", "Band gap (PBE0): none, so it is a metal."]}, "run_times": {"this_calculation": ["r²SCAN single point, 10 runs (16 atoms): from 9 s (36 k-points) to 63 s (288 k-points) on 4 vCPUs, summing to 6.8 min.", "r²SCAN single point, 9 runs (spin-polarised, light settings): from 25 s to 2.0 min (both of those: 16 atoms, 96 k-points) on 16 vCPUs, summing to 11 min.", "r²SCAN relaxation (16 atoms, 150 k-points, 5 steps): 23 s on 16 vCPUs (Intel Xeon).", "PBE0 relaxation (16 atoms, 36 k-points, 4 steps): 7.3 min on 32 vCPUs (AMD EPYC).", "Together these used 7.3 vCPU-hours."]}}